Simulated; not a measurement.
{"formula": "BaAl2Se4", "space_group": "I4/m", "property": "Bader charges", "method": {"name": "r²SCAN+rVV10, with Bader's analysis of the density", "program": "our DFT code", "known_error": "In our tests on over 100 crystals, our DFT code's and VASP's mean charges of an element differed by 0.01 e in the median, and by about 0.3 e at most, in perchlorates, where our DFT code's match a calculation with all the electrons."}, "notes": ["A Bader charge is not an oxidation state: in a salt it's usually smaller, and in an alloy it also counts how the atoms share the space.", "Our own script averages the atoms' charges, and gives any maximum of the density on a bond between two like atoms of a non-metal or metalloid to those atoms.", "The remaining notes are on the crystal's structure and ground state.", "The gap in r²SCAN+rVV10 is typically 20 to 30% too narrow, by our tests."], "values": {"mean_charges_e": {"Ba": 1.57, "Al": 2.23, "Se": -1.51}, "mean_basin_volumes_Å3": {"Ba": 30.3, "Al": 5.8, "Se": 38.1}}, "structure": {"cell": {"a": 8.082, "c": 5.959}, "sites": [["Ba", "2a", 0, 0, 0], ["Al", "4d", 0, 0.5, 0.25], ["Se", "8h", 0.1895, 0.3671, 0]], "relaxed_in": "r²SCAN+rVV10", "starting_structure": "a calculated one from the Alexandria database"}, "ground_state": {"method": "r²SCAN+rVV10", "program": "our DFT code", "energy_above_hull_meV_per_atom": 61, "magnetic_order": "none"}, "notes_on_the_results": {"notes": ["The remaining notes are on the crystal's structure and ground state.", "The crystal lies 61 meV per atom above another structure of this formula, one from the Materials Project in space group Cccm."]}, "run_times": {"this_property": ["Our DFT code, r²SCAN+rVV10 single point with Bader charges (7 atoms, 256 k-points): 24 s on 4 vCPUs (Intel Xeon)."]}}